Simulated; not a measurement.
{"formula": "Sr6YCr(BO3)6", "space_group": "R-3", "property": "dielectric response", "method": {"name": "r²SCAN+U (U = 1 eV on Cr) finite displacements for the vibrations and the Born charges, by forces and Berry phases, and HSE06 perturbation theory for the electronic permittivity, at 0 K, in its magnetic order", "program": "dft", "known_error": "In our tests of this method on magnetic insulators in which HSE06 gave a value, most of them with a U, the electronic permittivity was typically 5% from the measured one (12 crystals, whose mean errors reached 10%), and the static one typically 7% (15, many measured at room temperature, whose mean errors reached 21%)."}, "notes": ["Perturbation theory here doesn't take r²SCAN with spin, so the electronic permittivity is HSE06's, on the same structure.", "The indices and the reflectance, at normal incidence, hold well below the gap and above the vibrations, and the polarisability is by Clausius and Mossotti's relation. A single permittivity is a mean over directions, and the single index and the reflectance follow from the mean electronic permittivity. The principal indices are listed lowest first, and the birefringence is their spread.", "Tensors have x along a and y in the plane of a and b, and a Born tensor is that of the atom at its site's listed position, with a row for each direction of the field. An element's sites are numbered in the structure's order.", "The listed frequencies are harmonic, at Γ and transverse, with each degenerate set given once. Stability away from Γ wasn't calculated.", "The remaining notes are on the crystal's structure and ground state.", "In our tests on oxides, the gap in r²SCAN with a U missed measured ones by 0.5 eV on average, and was about as often too wide as too narrow.", "r²SCAN+U can choose the wrong magnetic order, or give one to a crystal that really has none."], "caution": "The crystal's structure or ground state is in some doubt; see the notes after the results.", "structure": {"cell": {"a": 12.194, "c": 9.141}, "sites": [["Sr", "18f", 0.0426, 0.4716, 0.3049], ["Y", "3a", 0, 0, 0], ["Cr", "3b", 0, 0, 0.5], ["B", "18f", 0.057, 0.1923, 0.2414], ["O", "18f", 0.0071, 0.2632, 0.1908], ["O", "18f", 0.0326, 0.8715, 0.1509], ["O", "18f", 0.0432, 0.157, 0.3874]], "relaxed_in": "r²SCAN+U (U = 1 eV on Cr)", "starting_structure": "a calculated one from the Materials Cloud three-dimensional crystals database, as copied in the data set Massive Atomic Diversity"}, "values": {"static_permittivity": 10.1, "electronic_permittivity": 3.03, "ionic_permittivity": 7.08, "refractive_index": 1.74, "principal_refractive_indices": [1.731, 1.731, 1.763], "birefringence": 0.032, "reflectance_below_the_gap": 0.073, "electronic_polarisability_Å3_per_formula_unit": 37.8, "static_permittivity_tensor": [[10.1, 0, 0], [0, 10.1, 0], [0, 0, 10.2]], "electronic_permittivity_tensor": [[3.0, 0, 0], [0, 3.0, 0], [0, 0, 3.11]], "born_charges_e": [{"site": "Sr", "mean": 2.52, "tensor": [[2.6, 0.25, 0.04], [0.23, 2.59, 0.05], [0.09, -0.11, 2.35]]}, {"site": "Y", "mean": 3.75, "tensor": [[3.42, -0.2, 0], [0.2, 3.42, 0], [0, 0, 4.39]]}, {"site": "Cr", "mean": 3.13, "tensor": [[3.0, -0.09, 0], [0.09, 3.0, 0], [0, 0, 3.38]]}, {"site": "B", "mean": 2.1, "tensor": [[2.1, -0.78, -0.09], [-0.9, 1.37, -0.67], [-0.34, -0.4, 2.82]]}, {"site": "O1", "mean": -1.91, "tensor": [[-2.07, 0.43, -0.23], [0.62, -1.93, 0.35], [-0.25, 0.26, -1.72]]}, {"site": "O2", "mean": -1.96, "tensor": [[-1.99, -0.02, -0.34], [-0.1, -1.74, -0.1], [-0.49, -0.08, -2.14]]}, {"site": "O3", "mean": -1.89, "tensor": [[-1.42, 0.19, -0.2], [0.11, -1.65, 0.72], [-0.09, 0.67, -2.61]]}], "infrared_active_frequencies_cm-1": [102, 104, 120, 121, 158, 162, 171, 187, 201, 219, 223, 239, 250, 284, 298, 308, 338, 342, 368, 401, 585, 587, 606, 624, 745, 751, 930, 936, 1196, 1223, 1291, 1310], "permittivity_that_each_adds": [0.08, 0.53, 0.24, 0.59, 1.04, 0.02, 0.31, 0.11, 1.65, 0.4, 0.11, 0.0, 0.21, 0.17, 0.07, 0.06, 0.22, 0.42, 0.08, 0.21, 0.02, 0.0, 0.0, 0.01, 0.1, 0.01, 0.0, 0.0, 0.23, 0.05, 0.15, 0.01], "other_optical_frequencies_cm-1": [96, 104, 112, 136, 148, 153, 171, 197, 208, 215, 238, 241, 279, 279, 306, 339, 347, 431, 581, 590, 611, 613, 761, 768, 935, 945, 1207, 1293, 1295, 1317], "highest_polar_longitudinal_frequency_cm-1": 1351}, "ground_state": {"method": "r²SCAN+U", "program": "dft", "energy_above_hull_meV_per_atom": 0, "magnetic_order": "ferromagnetic", "kind_of_order_is_decided_in_this_method": false}, "notes_on_the_results": {"notes": ["Of the 7.08 that the ions add to the mean permittivity, 1.65 comes from the vibration at 201 cm⁻¹ (kinetic energy 49% O and 41% Sr), 1.04 from that at 158 cm⁻¹ (37% O, 27% Y, 19% Sr and 13% Cr) and 0.59 from that at 121 cm⁻¹ (40% Sr, 32% O and 21% Y). The lowest vibration that adds 0.1 or more is at 104 cm⁻¹ (73% Sr and 15% Y), and adds 0.53. The polar vibrations' mean frequency, weighted by what each adds and taken over inverse squares, is 175 cm⁻¹.", "The lowest optical vibration's kinetic energy is 88% Sr and 11% O, and the highest one's 70% B and 30% O.", "The structure's symmetry forbids piezoelectricity.", "For comparison, the crystal was relaxed again and calculated wholly in PBEsol, with a U of 2.8 eV on Cr. Its volume there is 1.7% smaller. That gives a mean electronic permittivity of 3.43 and a static one of 11.2, with the lowest vibration at 95 cm⁻¹. That relaxation, and any run in PBEsol with phonons or Berry phases, count in this record's times, but not in its values.", "The remaining notes are on the crystal's structure and ground state.", "The magnetic order is undecided, since the lowest states are too close to rank with confidence. The spins lie 7.7 Å or more apart and hardly couple, so they would be paramagnetic at all but the lowest temperatures."]}, "run_times": {"this_property": ["r²SCAN+U finite-difference Γ-point phonons with their ground state (32 atoms, 3×3×3 k-mesh, spin-polarised): 17 min on 16 vCPUs (AMD EPYC).", "r²SCAN+U single point with Berry-phase polarisation, 33 runs (32 atoms, 3×3×3 k-mesh, spin-polarised): 42 s to 2.2 min each on 16 vCPUs (AMD EPYC), summing to 51 min.", "HSE06 single point (32 atoms, 2×2×2 k-mesh, spin-polarised): 39 s on 16 vCPUs (AMD EPYC).", "HSE06 DFPT permittivity and Born charges with their ground state (32 atoms, 2×2×2 k-mesh, spin-polarised): 5.3 min on 32 vCPUs (AMD EPYC).", "PBEsol+U single point (32 atoms, 3×3×3 k-mesh, spin-polarised): 15 s on 4 vCPUs (AMD EPYC).", "PBEsol+U single point (32 atoms, 100 k-points, spin-polarised): 14 s on 16 vCPUs (AMD EPYC).", "PBEsol+U relaxation (32 atoms, 3×3×3 k-mesh, spin-polarised, 7 steps): 12 s on 16 vCPUs (AMD EPYC).", "PBEsol+U single point with band energies, 4 runs (32 atoms, 100 k-points, spin-polarised): from 15 s (bands at 7 k-points) to 26 s (bands at 52 k-points) on 16 vCPUs (AMD EPYC), summing to 77 s.", "PBEsol+U DFPT Γ-point phonons, permittivity and Born charges with their ground state (32 atoms, 3×3×3 k-mesh, 4×4×4 k-mesh for the field's response in a reduced basis, spin-polarised): 16 min on 16 vCPUs (AMD EPYC).", "Together these used 26 vCPU-hours."]}}